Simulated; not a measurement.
{"formula": "Cu2FeSe4", "space_group": "Imma", "property": "band gap", "method": {"name": "HSE06, without phonons or spin–orbit coupling", "program": "dft", "known_error": "In our tests HSE06 left no gap in two magnets that are measured to have one of about 1 eV or more."}, "notes": ["The calculation keeps the crystal's symmetry, so it could miss a gap that needs orbitals or charges to order, or atoms to pair.", "The remaining notes are on the crystal's structure and ground state.", "Without a U, r²SCAN can turn an insulating sulfide or selenide with moments into a metal, as r²SCAN did GaV₄S₈ in our tests, though most such metals had no gap in HSE06 either.", "r²SCAN can give a metal moments that are too large, or that the real one lacks, and can choose the wrong order."], "caution": "Some of these results are doubtful; see the notes after them.", "structure": {"cell": {"a": 6.969, "b": 7.1, "c": 11.178}, "sites": [["Cu", "4a", 0, 0, 0], ["Cu", "4e", 0, 0.25, 0.608], ["Fe", "4c", 0.25, 0.25, 0.25], ["Se", "8h", 0, 0.0106, 0.2566], ["Se", "8i", 0.2288, 0.25, 0.0186]], "relaxed_in": "r²SCAN", "starting_structure": "a calculated one from the Alexandria database"}, "values": {"band_gap_eV": 0.0}, "ground_state": {"method": "r²SCAN", "program": "dft", "energy_above_hull_meV_per_atom": 86, "band_gap_eV": 0.0, "magnetic_order": "antiferromagnetic"}, "notes_on_the_results": {"notes": ["HSE06's state is the lower of two that were found with the d or f orbitals filled differently, by 17 meV per atom."]}, "run_times": {"this_property": ["HSE06 single point with band energies (14 atoms, 4×4×4 k-mesh, bands at 4 k-points, spin-polarised): 11 min on 16 vCPUs (Intel Xeon).", "HSE06 single point with band energies (14 atoms, 4×4×4 k-mesh, bands at 7 k-points, spin-polarised): 2.0 min on 32 vCPUs (Intel Xeon).", "PBEsol+U single point, 6 runs (14 atoms, 16 k-points, spin-polarised): 13 to 23 s each on 4 vCPUs (Intel Xeon), summing to 2.0 min.", "PBEsol+U search for the lowest filling of the orbitals (14 atoms, 16 k-points, spin-polarised, light settings): 35 s on 4 vCPUs (Intel Xeon).", "Together these used 4.3 vCPU-hours."]}}